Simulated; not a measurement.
{"formula": "YScMgIn", "space_group": "F-43m", "property": "plasma frequency and Fermi velocity", "method": {"name": "r²SCAN", "program": "The DFT code and BoltzTraP2 26.3.1", "known_error": "In our tests on 28 metals, its plasma frequencies missed the measured ones by 13% in the median and were mostly too high, most of all in the magnets Fe and FeSn, at 1.7 and 2.6 times the measured."}, "notes": ["BoltzTraP2 interpolated the bands from 105 irreducible k-points. The sums over the Fermi surface are at 300 K, without spin–orbit coupling, averaged over magnetic domains. The plasma frequency is Drude's, unscreened. All electrons are taken to have one mean free path λ, which isn't calculated. Correlations that make electrons heavier are left out.", "These are the figures of the magnetic order that is given, and can change much with that order."], "caution": "The crystal's structure or ground state is in some doubt; see the notes after the results.", "values": {"plasma_frequency_eV": 2.72, "rms_fermi_velocity_1e5_m_per_s": 3.24, "resistivity_times_mean_free_path_1e-16_ohm_m2": 22.5}, "structure": {"cell": {"a": 7.315}, "sites": [["Y", "4a", 0, 0, 0], ["Sc", "4b", 0.5, 0.5, 0.5], ["Mg", "4c", 0.25, 0.25, 0.25], ["In", "4d", 0.75, 0.75, 0.75]], "relaxed_in": "r²SCAN", "starting_structure": "a calculated one from the Alexandria database"}, "ground_state": {"method": "r²SCAN", "program": "dft", "energy_above_hull_meV_per_atom": 33, "magnetic_order": "antiferromagnetic", "kind_of_order_is_decided_in_this_method": false}, "notes_on_the_results": {"notes": ["On their own k-mesh, these sums have 0.66 states per eV and atom at the Fermi level.", "The remaining notes are on the crystal's structure and ground state.", "The magnetic order is undecided, since the lowest states are too close to rank with confidence. DFT often gives a metal weak moments that the real one lacks, so this one's may not be real.", "In its magnetic order, a distortion strains the crystal by up to 1.0%, which is averaged out in the structure that is given."]}, "run_times": {"this_property": ["r²SCAN single point with band energies, 3 runs (8 atoms, 1,372 k-points, spin-polarised): from 28 s (bands at 105 k-points) to 45 s (bands at 320 k-points) on 16 vCPUs (AMD EPYC), summing to 1.7 min.", "BoltzTraP2, band interpolation and Boltzmann transport, 2 runs (8 atoms, 12 bands): 3 s (50 irreducible k-points) and 3 s (105 irreducible k-points) on 4 vCPUs (AMD EPYC).", "Together these used 28 vCPU-minutes."]}}